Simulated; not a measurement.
{"formula": "SrNi2Zn2", "space_group": "I4/mmm", "property": "relaxed structure and formation energy", "method": {"name": "r²SCAN", "program": "dft", "known_error": "On alloys and other crystals with few anions or none in our tests, it missed measured formation enthalpies by 0.05 eV per atom and volumes by 1.5% on average. Its competing phases and elements may have used any of our builds. Put on one zero, their energies agreed within 0.13 meV per atom in nine of ten, but about one magnetic run in fifty ended in another state."}, "notes": ["A learned potential took the relaxation's first steps, and DFT finished it. No distortion of lower symmetry was looked for, except any that an order of spins or orbitals brings, so the crystal may be unstable against one.", "The hull is built from a list of measured and predicted phases of these elements, in the same method. Most of those were relaxed by a learned potential and then loosely by DFT, which in a few left the potential's cell as it was.", "In our tests the cohesive energies of 22 transition metals missed by 0.4 eV per atom on average, and a compound carries its elements' errors in proportion.", "The states at the Fermi level are averaged over about 0.1 eV.", "The formation energy is relative to fcc Sr (ferromagnetic in r²SCAN, unlike the real metal; the moments lower that metal by about 8 meV per Sr atom), ferromagnetic fcc Ni and hcp Zn.", "Our list of phases has no other structure of this formula, so none was compared."], "values": {"formation_energy_eV_per_atom": -0.123, "energy_above_hull_meV_per_atom": 105, "cohesive_energy_eV_per_atom": 2.93, "band_gap_eV": 0.0, "states_at_fermi_level_per_eV_per_atom": 0.47, "unenhanced_sommerfeld_coefficient_mJ_per_K2_per_mol_of_atoms": 1.11, "density_g_per_cm3": 6.42, "volume_Å3_per_atom": 17.36, "magnetic_order": "none", "dimensions_of_bonding": 3, "is_polar": false, "nearest_neighbours_Å": {"Ni–Ni": 2.37, "Ni–Zn": 2.47, "Sr–Ni": 3.16}, "neighbours": {"Sr": "8 Ni at 3.16 Å and 8 Zn at 3.27 Å", "Ni": "1 Ni at 2.37 Å, 4 Zn at 2.47 Å and 4 Sr at 3.16 Å", "Zn": "4 Ni at 2.47 Å, 4 Zn at 2.93 Å and 4 Sr at 3.27 Å [distorted cuboctahedron]"}, "lowest_mixture_of_other_formulas": [{"formula": "SrNi2Zn3", "space_group": "Cmcm", "share_of_atoms": 0.6, "formation_energy_eV_per_atom": -0.267, "structure_is_from": "OQMD"}, {"formula": "SrNi2Zn", "space_group": "R-3m", "share_of_atoms": 0.4, "formation_energy_eV_per_atom": -0.17, "structure_is_from": "OQMD"}], "energy_above_that_mixture_meV_per_atom": 105}, "structure": {"cell": {"a": 4.145, "c": 10.1}, "sites": [["Sr", "2a", 0, 0, 0], ["Ni", "4e", 0, 0, 0.3827], ["Zn", "4d", 0, 0.5, 0.25]], "relaxed_in": "r²SCAN", "before_relaxation": {"source": "a calculated one from the Open Quantum Materials Database", "space_group": "I4/mmm", "cell": {"a": 4.133, "c": 10.389}, "sites": [["Sr", "2a", 0, 0, 0], ["Ni", "4e", 0, 0, 0.3847], ["Zn", "4d", 0, 0.5, 0.25]]}}, "notes_on_the_results": {"notes": ["No lower state came from starting with parallel or opposed spins."]}, "run_times": {"relaxation_and_ground_state": ["The learned potential PET-OMat, first guess at the structure, which DFT may not use (5 atoms): 6 s on 4 vCPUs (Intel Xeon).", "r²SCAN single point, 13 runs: from 5 s (5 atoms, 432 k-points, light settings) to 30 s (10 atoms, 196 k-points, spin-polarised, light settings) on 4 vCPUs, summing to 2.8 min.", "r²SCAN relaxation (5 atoms, 512 k-points, 5 steps): 16 s on 4 vCPUs (Intel Xeon).", "r²SCAN single point with band energies (5 atoms, 512 k-points, bands at 210 k-points): 18 s on 4 vCPUs (Intel Xeon).", "Together these used 14 vCPU-minutes."]}}